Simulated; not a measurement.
{"formula": "Ba5Al6", "space_group": "P-6m2", "property": "magnetic moments under pressure", "method": {"name": "r²SCAN, from cells of slightly less and more volume with the shape and atoms relaxed, at 0 K", "program": "dft", "known_error": "In our tests of r²SCAN on three strongly magnetic metals, the net moment's fall with pressure was within 12% of the measured one in two of them, but three times too small in YFe₂, and in 29 crystals whose d ln m/d ln V was 1 or more, another meta-GGA found no magnetic order in half, and typically differed by a factor of two in the rest."}, "caution": "The crystal's structure or ground state is in some doubt; see the notes after the results.", "structure": {"cell": {"a": 6.05, "c": 11.338}, "sites": [["Ba", "1a", 0, 0, 0], ["Ba", "2h", "1/3", "2/3", 0.3306], ["Ba", "2i", "2/3", "1/3", 0.2049], ["Al", "1c", "1/3", "2/3", 0], ["Al", "2g", 0, 0, 0.3253], ["Al", "3k", 0.823, 0.177, 0.5]], "relaxed_in": "r²SCAN", "starting_structure": "a calculated one from the Alexandria database"}, "values": {"log_moment_slope_with_log_volume": 1.23, "hydrostatic_bulk_modulus_GPa": 28.8}, "ground_state": {"method": "r²SCAN", "program": "dft", "energy_above_hull_meV_per_atom": 20, "magnetic_order": "ferromagnetic", "kind_of_order_is_decided_in_this_method": false}, "notes_on_the_results": {"notes": ["With 2% less and more volume (steps of 0.02 in ln V), and the shape and atoms relaxed, in the same magnetic order, the pressure changes by +0.60 and −0.55 GPa, which is a bulk modulus of 28.8 GPa. Each 1% of volume changes a by 0.34% and c by 0.31%.", "The integral of the spin density's size, which is 0.09 μB per atom, changes by −2.60% when squeezed and by +2.32% when stretched, so d ln m/d ln V is 1.23. The net moment changes by −0.014 and +0.012 μB per formula unit.", "The remaining notes are on the crystal's structure and ground state.", "Learned potentials relaxed some other structures of this formula and put them higher, and DFT didn't calculate them, so one may still be lower.", "The magnetic order is undecided, since the lowest states are too close to rank with confidence. DFT often gives a metal weak moments that the real one lacks, so this one's may not be real."]}, "run_times": {"this_property": ["r²SCAN relaxation in a fixed cell, 5 runs (11 atoms, 320 k-points, spin-polarised): from 27 s (3 steps) to 38 s (4 steps) on 16 vCPUs (AMD EPYC), summing to 2.7 min."]}}